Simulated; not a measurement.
{"formula": "BiSbSe3", "space_group": "Pnma", "property": "self-trapping of a carrier as a small polaron", "of": {"carrier": "hole"}, "method": {"name": "r²SCAN+rVV10 supercell at one k-point, searched from several distortions in PBEsol, with the carrier's self-interaction avoided by taking its energy from an orbital of the distorted, neutral cell and its forces from a run with a twentieth of it", "program": "VASP 6.6.1, with our DFT code for the permittivities", "known_error": "In 34 cases in oxides and halides, of which only three were free holes, it agreed with measurement on whether a carrier traps itself."}, "notes": ["A starting distortion around a single atom was calculated for Se, Bi and Sb.", "Only a few of the crystal's bonds and sites were distorted, so a trap elsewhere isn't ruled out.", "The values leave out spin–orbit coupling.", "The remaining notes are on the crystal's structure and ground state.", "The ground state's band edges weren't searched for again with spin–orbit coupling, so its gap with that may be too wide. The ground state's two gaps alone don't show whether spin–orbit coupling has inverted the bands.", "Without spin–orbit coupling, the gap in r²SCAN+rVV10 of a compound of Pb, Bi or Po can be far wider than the real one, as it is in PbTe and Bi₂Te₃.", "With spin–orbit coupling a gap in r²SCAN+rVV10 is usually too narrow, unless the bands are inverted, so it needn't be nearer the real one than the gap without."], "structure": {"cell": {"a": 11.902, "b": 4.065, "c": 11.578}, "sites": [["Bi", "4c", 0.0098, 0.25, 0.1671], ["Sb", "4c", 0.3517, 0.25, 0.9546], ["Se", "4c", 0.0543, 0.25, 0.6293], ["Se", "4c", 0.2105, 0.25, 0.3049], ["Se", "4c", 0.3728, 0.25, 0.5556]], "relaxed_in": "r²SCAN+rVV10", "starting_structure": "a calculated one from the Materials Project"}, "values": {"trapping_energy_eV": 0.0}, "ground_state": {"method": "r²SCAN+rVV10", "program": "our DFT code", "energy_above_hull_meV_per_atom": 5, "magnetic_order": "none"}, "notes_on_the_results": {"notes": ["The supercell has 60 atoms, and its images lie 11.6 Å apart. In that cell, at one mean-value k-point, away from Γ, VASP relaxed seven starting distortions with PBEsol, in which none bound the hole, and then the likeliest of them with r²SCAN+rVV10. In r²SCAN+rVV10, at that k-point, the undistorted cell's highest filled orbital is 81% on Se, 13% on Sb and 7% on Bi, counting only what lies within spheres about the atoms.", "No self-trapped hole was found. From the likeliest starting structure it spread too far to count as localised in both functionals, even when the forces that it exerts on the atoms were artificially increased. So the trapping energy is given as 0. A large polaron, wider than the cell, isn't ruled out."]}, "run_times": {"this_property": ["Our DFT code, r²SCAN single point (20 atoms, 20 k-points): 20 s on 4 vCPUs (Intel Xeon 6975P-C).", "Our DFT code, r²SCAN single point (20 atoms, 84 k-points): 15 s on 16 vCPUs (AMD EPYC).", "Our DFT code, r²SCAN single point with band energies, 3 runs (20 atoms, 20 k-points): from 13 s (bands at 22 k-points) to 21 s (bands at 54 k-points) on 16 vCPUs (AMD EPYC), summing to 50 s.", "Our DFT code, r²SCAN single point with band energies, 2 runs (20 atoms, 20 k-points): 18 s (bands at 10 k-points) and 26 s (bands at 4 k-points) on 4 vCPUs (AMD EPYC).", "Our DFT code, r²SCAN DFPT Γ-point phonons, permittivity and Born charges with their ground state (20 atoms, 40 k-points, further k-points of its own for the field's response): 49 min on 4 vCPUs (AMD EPYC 7R43).", "pydefect, finite-size charge corrections: 2 s on 4 vCPUs (Intel Xeon)."]}}